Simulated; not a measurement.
{"step": "CH2CH* → CH2* + CH*", "face": "tetragonal MoSi₂(110)", "about": "Part of a network of reactions for the thermal atomic layer deposition of MoSi2 on itself. The slab was cut from the crystal at rev-vdW-DF2's lattice (a = 3.215, c = 7.867 Å), and is 6.8 Å thick, with its lowest 50% of atoms held and Mo and Si outermost. In rev-vdW-DF2 its surface energy is 8% above that of the lowest face that was tried, (112), at chemical potentials midway between those of the film's equilibria with its two neighbouring solids. In rev-vdW-DF2's tests of this slab with Cl, CO and an adatom, a finer k-mesh than the energies' moved an energy of adsorption by up to 0.005 eV (0.2%), a wider cell (where the site was the same) by 0.007 eV (0.3%), and more held layers by 0.04 eV (2.1%), where the percentages are of those energies' mean size. The film is taken to be this form of the crystal, though it may grow in another, or be amorphous.", "method": "Plane-wave PAW DFT in our DFT code. rev-vdW-DF2 made the structures and vibrations, from starts that learned potentials proposed, and r²SCAN+rVV10, optB88-vdW and RPBE are single points on those structures. optB88-vdW is close kin to rev-vdW-DF2, so their agreement shows little, and RPBE has no dispersion, so it binds large fragments too weakly. A star marks what is adsorbed. Each fragment is alone in its cell on a clean face, where a film that grows is crowded and rough. Energies are electronic, with no zero-point energy unless they say so. The slab is Mo28Si56, with its lowest 42 atoms held, in a cell of 1.25 nm² by 22.5 Å, with a dipole correction. Its k-mesh is 2×2 shifted for structures and 3×3 for energies, which are extrapolated from a Gaussian smearing of 0.2 eV. Each energy had a search for lower electronic states. rev-vdW-DF2's also tested for a magnet, and the other methods have spin only where it found one. Wavenumbers are with the slab held still, so by the reduced mass the stretch of a bond to one of its atoms is too low, by up to about half where that atom is much the lighter. Reactants and products are each at their lowest found, and apart, from runs that aren't among those timed here. Atoms count as bonded within 1.22 times the sum of their covalent radii plus 0.1 Å, and hollows of different stacking aren't told apart.", "search": "The learned potential PET-MAD began 18 scans and 40 guesses with the bonds half made, and refined the lowest, which it also tried at 24 other places. Another learned potential climbed from 32 copies of the lowest tops. DFT tried 4 of the lowest paths, and a lower one may exist. Moves between sites and conformers are taken to be faster than the step. One calculator jumped between all these structures, which is the likely cause of any warning on its trajectory's energy.", "known_errors": ["Against 15 barriers of small molecules on Ru, Rh, Ir and NiAl, derived from measurements (three are those of functionals that match molecular beams, one of them RPBE), the mean absolute error was 0.41 eV (46% of the mean size) in rev-vdW-DF2, 0.50 (55%) in r²SCAN+rVV10, 0.35 (39%) in optB88-vdW and 0.16 (18%) in RPBE. On average rev-vdW-DF2 put the 7 from the gas 0.56 eV (77%) too low, the 5 splittings on the surface 0.29 eV (31%) too low and the 3 recombinations 0.28 eV (22%) too high. In rev-vdW-DF2, 29 differences between them of over 0.2 eV (0.87 on average) were 58% off, and 86% had the right sign. So rev-vdW-DF2 missed our pass mark (0.2 eV and 25%, with differences under 50% off and 85% right in sign). RPBE met it. Trends between faces are barely tested. No measured case had a halogen, a precursor or a large ligand, or was on Mo or a silicide.", "A random 162 steps were searched again on PET-MAD alone, about three times as hard and from another seed. In rev-vdW-DF2 its top was over 0.1 eV lower (about 14% of a typical barrier) in 24, and that much higher in 11. Only 10 of the lower ones were converged saddles that lead to the products, and those were at most 0.5 eV lower.", "As a test of the program alone, VASP made r²SCAN+rVV10 single points on the same structures for 1099 steps of smaller fragments without spin. Its barriers differed from our DFT code's by a mean 0.004 eV (0.6% of their mean size), and by at most 0.03."], "outcome": "The top is a saddle that was converged on DFT's forces, with a negative curvature along its mode. DFT relaxations from its two sides gave the structures before and after it. Those could stop at 0.05 eV/Å, so either may be a shelf and no true minimum.", "top_above_the_reactants_eV": {"rev-vdW-DF2": 0.87, "r²SCAN+rVV10": 0.8, "optB88-vdW": 0.91, "RPBE": 1.0, "range": "0.20 eV, 22% of their mean size (0.11 eV without RPBE)"}, "reaction_energy_eV": {"rev-vdW-DF2": -0.68, "r²SCAN+rVV10": -0.96, "optB88-vdW": -0.64, "RPBE": -0.51, "range": "0.45 eV, 65% of their mean size (0.32 eV without RPBE)", "signs": "agree"}, "rates": {"about": "By transition-state theory, at kT/h over the highest in free energy of the top and the two sides, with no tunnelling, diffusion or count of equivalent paths. Where two fragments meet, a constant is per site, and is to be multiplied by both coverages. The adsorbate's atoms vibrate harmonically on a rigid slab, with imaginary modes and those under 50 cm⁻¹ raised to that, which understates the entropy of what is loosely bound.", "°C": [200, 300, 400], "forward": {"rev-vdW-DF2_zero_point_change_to_the_top_eV": -0.08, "rev-vdW-DF2_prefactor_over_the_top_at_300_°C_per_s": "4.3e+12", "log10_rate_constant_per_s": {"rev-vdW-DF2": [4.1, 5.7, 6.7], "r²SCAN+rVV10": [4.9, 6.3, 7.2], "optB88-vdW": [3.7, 5.3, 6.4], "RPBE": [2.8, 4.5, 5.8], "range": [2.1, 1.8, 1.4], "range_without_RPBE": [1.2, 1.0, 0.8]}}, "backward": {"rev-vdW-DF2_zero_point_change_to_the_top_eV": 0.03, "rev-vdW-DF2_prefactor_over_the_top_at_300_°C_per_s": "7.5e+12", "log10_rate_constant_per_s": {"rev-vdW-DF2": [-4.0, -1.0, 1.0], "r²SCAN+rVV10": [-6.2, -2.8, -0.5], "optB88-vdW": [-4.0, -1.0, 1.0], "RPBE": [-3.6, -0.7, 1.4], "range": [2.6, 2.1, 1.9], "range_without_RPBE": [2.2, 1.8, 1.5]}}}, "in_rev-vdW-DF2": {"apart": {"CH2CH*": "C to 1 Mo and 1 Si; C to 1 Mo", "CH2*": "C to 1 Mo and 2 Si; H to 1 Mo", "CH*": "C to 2 Mo and 2 Si"}, "along_the_path": {"before": {"eV_against_the_top_on_the_structures_mesh": -0.7, "parting_C1–C3_Å": 1.47, "bonded": "C to 1 Mo and 1 Si (×2); H to 1 Mo"}, "top": {"eV_against_the_top_on_the_structures_mesh": 0.0, "parting_C1–C3_Å": 1.97, "bonded": "C to 1 Mo and 2 Si; C to 1 Mo and 1 Si"}, "after": {"eV_against_the_top_on_the_structures_mesh": -1.29, "parting_C1–C3_Å": 2.96, "bonded": "C to 2 Mo and 2 Si; C to 1 Mo and 1 Si"}}, "at_the_top": {"bonds_to_the_slab_Å": {"C1–Si(s)": [1.87, 2.21], "C1–Mo(s)": [2.1], "C3–Si(s)": [1.92], "C3–Mo(s)": [2.32]}, "own_bonds_Å": {"C1–H2": 1.1, "C3–H4": 1.11, "C3–H5": 1.1}, "bader_charge_e": -1.84, "bader_charges_e": {"C1": -1.14, "H2": 0.07, "C3": -0.86, "H4": 0.03, "H5": 0.06}, "work_function_eV": {"clean": 4.45, "with_it": 4.21}, "d_band_centre_of_the_bonded_atoms_when_clean_eV": -0.11, "largest_move_of_a_slab_atom_Å": 0.33, "wavenumbers_cm-1": "499i 272 318 519 526 560 626 779 781 890 914 1319 2910 2998 3034", "structure_Å": "C1 0.00 0.00 1.19; H2 -0.50 0.13 2.16; C3 1.81 -0.61 1.67; H4 2.59 -0.02 2.18; H5 1.25 -1.17 2.43; Si(s) -1.25 1.42 0.05; Si(s) -0.43 -1.40 0.03; Mo(s) 1.43 0.93 -0.03; Si(s) 2.30 -1.75 0.20"}}, "run_times": ["a search for a fragment's poses with the learned potential PET-MAD (89 atoms): 202 s on 16 vCPUs (AMD EPYC).", "a search for a step's saddles with the learned potential PET-MAD (89 atoms): 402 s on 16 vCPUs (AMD EPYC).", "rev-vdW-DF2 search for a saddle and its ends in our DFT code, with the learned potential PET-MAD choosing the steps, 2 runs (89 atoms): 545 to 791 s each on 16 vCPUs (AMD EPYC, Intel Xeon).", "rev-vdW-DF2 relaxation of a slab in our DFT code (84 atoms): 23 s on 16 vCPUs (AMD EPYC).", "rev-vdW-DF2 single point on a slab in our DFT code, with a search for lower electronic states, 3 runs (84 to 89 atoms): 35 to 416 s each on 16 vCPUs (AMD EPYC, Intel Xeon).", "r²SCAN+rVV10 single point on a slab in our DFT code, with a search for lower electronic states, 2 runs (84 to 89 atoms): 251 to 301 s each on 16 vCPUs (Intel Xeon).", "optB88-vdW single point on a slab in our DFT code, with a search for lower electronic states, 2 runs (84 to 89 atoms): 45 to 63 s each on 16 vCPUs (AMD EPYC, Intel Xeon).", "RPBE single point on a slab in our DFT code, with a search for lower electronic states, 2 runs (84 to 89 atoms): 44 to 101 s each on 16 vCPUs (AMD EPYC, Intel Xeon).", "searches for saddles and their ends with a learned potential, and not DFT (89 atoms): 17 s on one shared H100.", "rev-vdW-DF2 force constants of an adsorbate by finite differences in our DFT code (89 atoms): 1,343 s on 16 vCPUs (Intel Xeon)."]}